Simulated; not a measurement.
{"material": "amorphous Y₂O₃ on AlGaAs₂", "family": "amorphous insulators on silicon, germanium and other cubic channels", "design": {"channel": "AlGaAs2", "host": "Y", "guest": null, "share": 0.1, "nitrogen": 0}, "what": "one periodic stack of amorphous Y₂O₃ and AlGaAs₂(001), with two interfaces", "formula": "Al24Ga24Y50As40O87", "method": "A stack is periodic, with two abrupt interfaces on AlGaAs₂(001), and has no native oxide, interlayer, hydrogen or fixed charge. Both of the channel's faces end in Al and Ga. The insulator has just enough extra anions to take the electrons of the faces' cut bonds. The channel is an unstrained, ordered cell of eight atoms, and not a random alloy. The insulator was melted and quenched between the faces by the learned potential PET-MAD, with every mass set to 25 u, under restraints that keep the channel whole, its back bonds free of anions, the anions apart and the film unpolarised. Then r²SCAN relaxed it for up to about eight steps at one k-point, with the channel's inner planes held, and lined up the two sides by the potentials at their atoms. The insulator's edges are medians over 6 cells of the glass alone, which PET-MAD quenched and r²SCAN relaxed. They are from PBE0 with 1/ε∞ of exact exchange, in one snapshot of PET-MAD's zero-point and 300 K vibrations. The channel's edges are HSE06's at r²SCAN's lattice, with the valence edge raised as spin–orbit coupling raises r²SCAN's. The code is our DFT code, but for the channel's lattice and spin–orbit shift and the glass's ε∞, which are VASP's.", "check_against_measurements": {"summary": "This method failed its check, against internal photoemission from one group on 12 channels and photoemission from seven groups on silicon. Between channels, a change in the insulator's conduction edge over the channel's valence edge was 0.68 eV off (root mean square), where 0.5 was allowed and predicting no change gives 0.70. A change of insulator was 0.69 eV off for electrons, against 0.64, and 0.87 for holes, against 0.92. Without silica, both were about twice as far off as predicting no change. Against internal photoemission, the conduction edges of insulators other than silica lay 0.5 eV too low on silicon, on average, and 0.5 eV too high on germanium. Barriers for holes were 0.7 eV too high on average, and Al₂O₃'s and HfO₂'s on silicon 0.9 to 2.3 eV too high. Nine of the alloy channels weren't compared, SiGe among them. The channel's gap, which the barrier for electrons subtracts, is unchecked, as are the density, the permittivity and the bonds.", "properties": {}}, "caveats": ["The potential feels no long-range field, and it sets where the ions near the interface end up, and so the interface's dipole. Melting eight pairs again in r²SCAN moved their mean barriers by up to 0.7 eV, and the standard errors leave that out.", "A stack has a gap if r²SCAN gives it over 0.3 eV at its one k-point. The others are averaged in, and the mean is unsound if they are the majority.", "By our own rule, a cell is partly crystallised if its cations' strongest Bragg peak is over half a perfect crystal's. Glassy ones have 0.15 to 0.4 of it, and some lie between.", "The hybrid's gaps of these glasses can miss those of real films by about 2 eV either way. Silica's is 9.9 eV against a measured 8.9 (Afanas'ev and Stesmans, 2000)."], "this_stack": {"electron_barrier_ev": 0.782, "hole_barrier_ev": 2.946, "r2scan_gap_at_one_k_point_ev": 2.145}, "mean_of_all_stacks": {"electron_barrier_ev": 1.066, "hole_barrier_ev": 2.662, "percent_with_a_gap": 100.0}, "partly_crystallised": false, "strongest_bragg_peak_of_the_cations": 0.308, "mean_atom_of_the_channel_faces": {"bonds_to_insulator_anions": 2.0, "bonds_to_insulator_cations": 0.0, "bonds_along_the_face": 0.0, "share_with_under_four_bonds": 0.0}, "largest_force_left_ev_angstrom": 0.046, "quench_ps": 13.8, "structure_from_learned_potential": {"lattice_angstrom": [[11.347, 0.0, 0.0], [0.0, 11.347, 0.0], [0.0, 0.0, 32.866]], "sites_fractional": [["Al", 0.9829, 0.9763, 0.4339], ["Ga", 0.2616, 0.2659, 0.4311], ["Al", 0.9685, 0.5122, 0.4355], ["Ga", 0.2783, 0.7682, 0.4332], ["Al", 0.4673, 0.9968, 0.4318], ["Ga", 0.7852, 0.2735, 0.429], ["Al", 0.4761, 0.4751, 0.4279], ["Ga", 0.754, 0.7964, 0.4383], ["As", 0.1228, 0.3934, 0.3932], ["As", 0.3646, 0.1284, 0.386], ["As", 0.1239, 0.8664, 0.3909], ["As", 0.3829, 0.6297, 0.3878], ["As", 0.627, 0.3687, 0.3877], ["As", 0.8858, 0.1231, 0.389], ["As", 0.6164, 0.8878, 0.3906], ["As", 0.8583, 0.6417, 0.3913], ["Al", 0.0075, 0.2569, 0.3472], ["Ga", 0.243, 0.9952, 0.3454], ["Al", 0.9974, 0.747, 0.3464], ["Ga", 0.2506, 0.5032, 0.3463], ["Al", 0.4998, 0.2473, 0.3444], ["Ga", 0.7507, 0.0047, 0.3463], ["Al", 0.5066, 0.7534, 0.3453], ["Ga", 0.7499, 0.5045, 0.3461], ["As", 0.1246, 0.125, 0.3021], ["As", 0.3754, 0.375, 0.3021], ["As", 0.1246, 0.625, 0.3021], ["As", 0.3754, 0.875, 0.3021], ["As", 0.6246, 0.125, 0.3021], ["As", 0.8754, 0.375, 0.3021], ["As", 0.6246, 0.625, 0.3021], ["As", 0.8754, 0.875, 0.3021], ["Al", 0.0, 0.0, 0.2589], ["Ga", 0.25, 0.25, 0.2589], ["Al", 0.0, 0.5, 0.2589], ["Ga", 0.25, 0.75, 0.2589], ["Al", 0.5, 0.0, 0.2589], ["Ga", 0.75, 0.25, 0.2589], ["Al", 0.5, 0.5, 0.2589], ["Ga", 0.75, 0.75, 0.2589], ["As", 0.1246, 0.375, 0.2158], ["As", 0.3754, 0.125, 0.2158], ["As", 0.1246, 0.875, 0.2158], ["As", 0.3754, 0.625, 0.2158], ["As", 0.6246, 0.375, 0.2158], ["As", 0.8754, 0.125, 0.2158], ["As", 0.6246, 0.875, 0.2158], ["As", 0.8754, 0.625, 0.2158], ["Al", 0.0, 0.25, 0.1726], ["Ga", 0.25, 0.0, 0.1726], ["Al", 0.0, 0.75, 0.1726], ["Ga", 0.25, 0.5, 0.1726], ["Al", 0.5, 0.25, 0.1726], ["Ga", 0.75, 0.0, 0.1726], ["Al", 0.5, 0.75, 0.1726], ["Ga", 0.75, 0.5, 0.1726], ["As", 0.1246, 0.125, 0.1295], ["As", 0.3754, 0.375, 0.1295], ["As", 0.1246, 0.625, 0.1295], ["As", 0.3754, 0.875, 0.1295], ["As", 0.6246, 0.125, 0.1295], ["As", 0.8754, 0.375, 0.1295], ["As", 0.6246, 0.625, 0.1295], ["As", 0.8754, 0.875, 0.1295], ["Al", 0.9956, 0.0028, 0.0862], ["Ga", 0.2511, 0.2527, 0.0858], ["Al", 0.0006, 0.5008, 0.0869], ["Ga", 0.2489, 0.7523, 0.0875], ["Al", 0.5046, 0.9986, 0.0823], ["Ga", 0.7532, 0.2464, 0.0864], ["Al", 0.5036, 0.4966, 0.0869], ["Ga", 0.7483, 0.754, 0.0829], ["As", 0.1296, 0.3846, 0.0422], ["As", 0.3755, 0.1347, 0.0414], ["As", 0.1131, 0.8708, 0.0452], ["As", 0.3874, 0.6332, 0.0456], ["As", 0.6229, 0.365, 0.0441], ["As", 0.8809, 0.1305, 0.04], ["As", 0.6401, 0.8839, 0.0348], ["As", 0.8768, 0.6198, 0.0422], ["Al", 0.985, 0.2791, 0.9991], ["Ga", 0.2517, 0.9905, 0.008], ["Al", 0.0137, 0.7287, 0.9983], ["Ga", 0.2371, 0.5425, 0.0051], ["Al", 0.5229, 0.2329, 0.9942], ["Ga", 0.7474, 0.0463, 0.9873], ["Al", 0.4793, 0.7793, 0.9989], ["Ga", 0.7662, 0.4697, 0.004], ["O", 0.2574, 0.2578, 0.5854], ["O", 0.8049, 0.7836, 0.8125], ["O", 0.7984, 0.1152, 0.6716], ["O", 0.06, 0.2814, 0.6385], ["Y", 0.4436, 0.5388, 0.8264], ["O", 0.5094, 0.7934, 0.5549], ["Y", 0.5911, 0.9368, 0.5203], ["O", 0.5456, 0.3758, 0.8028], ["O", 0.2909, 0.5029, 0.9517], ["O", 0.137, 0.6518, 0.9808], ["Y", 0.2137, 0.3026, 0.8378], ["O", 0.0932, 0.594, 0.6031], ["O", 0.3008, 0.4318, 0.7943], ["O", 0.3887, 0.3593, 0.4481], ["Y", 0.4166, 0.2915, 0.7595], ["Y", 0.6207, 0.6962, 0.6005], ["Y", 0.6715, 0.3716, 0.8566], ["O", 0.5072, 0.4165, 0.7157], ["Y", 0.9574, 0.4521, 0.6008], ["O", 0.9748, 0.5906, 0.4813], ["O", 0.9357, 0.7884, 0.9573], ["O", 0.8225, 0.0833, 0.801], ["Y", 0.8063, 0.6374, 0.6724], ["O", 0.2776, 0.505, 0.6608], ["O", 0.8027, 0.6135, 0.7478], ["Y", 0.9071, 0.2968, 0.6827], ["O", 0.0452, 0.7195, 0.8194], ["Y", 0.4955, 0.5174, 0.9457], ["O", 0.3142, 0.2211, 0.8886], ["O", 0.1263, 0.9778, 0.5536], ["O", 0.2848, 0.6538, 0.8388], ["O", 0.1745, 0.6645, 0.7338], ["Y", 0.9244, 0.281, 0.8012], ["O", 0.9416, 0.1661, 0.5553], ["O", 0.9045, 0.3763, 0.4458], ["O", 0.2632, 0.212, 0.7152], ["O", 0.3863, 0.9023, 0.7106], ["Y", 0.6032, 0.297, 0.6687], ["O", 0.1472, 0.9305, 0.7836], ["O", 0.4675, 0.7188, 0.9494], ["O", 0.056, 0.0267, 0.4766], ["Y", 0.0162, 0.9439, 0.9302], ["Y", 0.8787, 0.5933, 0.8158], ["O", 0.955, 0.9806, 0.6144], ["O", 0.4243, 0.2483, 0.6497], ["Y", 0.9475, 0.9066, 0.8076], ["O", 0.9474, 0.4918, 0.672], ["O", 0.5443, 0.1575, 0.721], ["O", 0.6235, 0.2248, 0.601], ["O", 0.7421, 0.2514, 0.4833], ["Y", 0.1036, 0.1187, 0.5987], ["Y", 0.7916, 0.1267, 0.6005], ["Y", 0.1017, 0.6076, 0.6758], ["O", 0.8758, 0.3718, 0.9775], ["O", 0.2613, 0.0455, 0.6312], ["O", 0.4994, 0.9934, 0.634], ["O", 0.3591, 0.9049, 0.4551], ["Y", 0.2416, 0.018, 0.5015], ["Y", 0.8133, 0.6482, 0.9253], ["O", 0.9612, 0.9666, 0.8681], ["O", 0.8401, 0.4412, 0.5435], ["O", 0.5818, 0.4915, 0.6355], ["O", 0.5472, 0.5084, 0.4724], ["Y", 0.4665, 0.5712, 0.6814], ["Y", 0.2465, 0.3151, 0.654], ["Y", 0.2918, 0.6212, 0.6046], ["Y", 0.3875, 0.0788, 0.6839], ["Y", 0.2009, 0.8482, 0.7148], ["O", 0.0527, 0.9767, 0.7083], ["O", 0.4496, 0.7214, 0.6333], ["O", 0.196, 0.9996, 0.9544], ["Y", 0.1298, 0.6276, 0.5228], ["O", 0.7459, 0.996, 0.5502], ["O", 0.9761, 0.5598, 0.9221], ["O", 0.9598, 0.7622, 0.5444], ["O", 0.0287, 0.452, 0.8105], ["O", 0.4482, 0.3278, 0.9623], ["Y", 0.442, 0.1692, 0.5883], ["O", 0.6858, 0.764, 0.4892], ["O", 0.8336, 0.0305, 0.9391], ["O", 0.0873, 0.1896, 0.8125], ["O", 0.5208, 0.4816, 0.8833], ["O", 0.8123, 0.3294, 0.6226], ["O", 0.6896, 0.545, 0.9608], ["Y", 0.156, 0.6015, 0.913], ["Y", 0.6734, 0.414, 0.5807], ["Y", 0.3285, 0.8687, 0.929], ["O", 0.8553, 0.2708, 0.8702], ["O", 0.2288, 0.7645, 0.5675], ["O", 0.6201, 0.1727, 0.8643], ["Y", 0.8168, 0.6339, 0.5237], ["O", 0.1665, 0.7986, 0.903], ["Y", 0.7935, 0.092, 0.8731], ["O", 0.8013, 0.5901, 0.6051], ["O", 0.241, 0.2057, 0.4842], ["O", 0.7187, 0.9224, 0.7243], ["O", 0.3638, 0.9352, 0.8686], ["Y", 0.1254, 0.1146, 0.7527], ["O", 0.4023, 0.016, 0.5467], ["O", 0.9627, 0.2139, 0.7395], ["O", 0.7832, 0.4146, 0.8036], ["O", 0.2022, 0.7682, 0.6512], ["O", 0.7827, 0.548, 0.872], ["O", 0.1487, 0.4046, 0.8934], ["O", 0.3282, 0.5391, 0.5457], ["Y", 0.5723, 0.8673, 0.6787], ["Y", 0.2776, 0.354, 0.5295], ["Y", 0.2564, 0.3047, 0.942], ["O", 0.5368, 0.0712, 0.4717], ["Y", 0.6638, 0.4665, 0.7563], ["O", 0.0658, 0.2509, 0.9547], ["Y", 0.4358, 0.1134, 0.8574], ["O", 0.4754, 0.3008, 0.5382], ["O", 0.7388, 0.3193, 0.7178], ["O", 0.2665, 0.6835, 0.4802], ["Y", 0.9625, 0.3711, 0.9137], ["Y", 0.1615, 0.5771, 0.7923], ["O", 0.962, 0.749, 0.6671], ["O", 0.6101, 0.6822, 0.7022], ["Y", 0.8885, 0.9331, 0.675], ["O", 0.6185, 0.1323, 0.974], ["Y", 0.6825, 0.7563, 0.7643], ["Y", 0.2143, 0.8338, 0.838], ["Y", 0.4704, 0.637, 0.5114], ["Y", 0.5508, 0.2675, 0.4811], ["Y", 0.0603, 0.8052, 0.6024], ["Y", 0.9346, 0.3124, 0.5097], ["O", 0.0914, 0.4214, 0.5329], ["O", 0.726, 0.8113, 0.6429], ["O", 0.6271, 0.5804, 0.5479], ["O", 0.5662, 0.6244, 0.788], ["O", 0.3771, 0.8919, 0.9931], ["Y", 0.3584, 0.894, 0.5979], ["O", 0.8708, 0.8968, 0.4586], ["Y", 0.7309, 0.1166, 0.7387], ["Y", 0.9355, 0.9632, 0.5271], ["O", 0.3457, 0.1765, 0.8051]]}, "structure_after_r2scan": {"lattice_angstrom": [[11.347, 0.0, 0.0], [0.0, 11.347, 0.0], [0.0, 0.0, 32.866]], "sites_fractional": [["Al", 0.9821, 0.982, 0.4337], ["Ga", 0.2733, 0.2657, 0.4311], ["Al", 0.964, 0.4975, 0.4367], ["Ga", 0.2708, 0.7578, 0.4326], ["Al", 0.4669, 0.9784, 0.4314], ["Ga", 0.7722, 0.2684, 0.4288], ["Al", 0.4776, 0.4835, 0.4273], ["Ga", 0.7626, 0.7855, 0.4401], ["As", 0.1242, 0.3862, 0.3947], ["As", 0.3729, 0.1244, 0.3869], ["As", 0.1224, 0.8682, 0.3914], ["As", 0.3733, 0.6258, 0.3855], ["As", 0.6248, 0.3724, 0.3877], ["As", 0.8783, 0.122, 0.3889], ["As", 0.6199, 0.8754, 0.3917], ["As", 0.8627, 0.6356, 0.3923], ["Al", 0.0046, 0.2534, 0.3477], ["Ga", 0.2437, 0.9951, 0.3457], ["Al", 0.9973, 0.7468, 0.3467], ["Ga", 0.2458, 0.4994, 0.3455], ["Al", 0.501, 0.248, 0.3444], ["Ga", 0.7472, 0.9999, 0.3464], ["Al", 0.5031, 0.7496, 0.3454], ["Ga", 0.7501, 0.5044, 0.3459], ["As", 0.1246, 0.125, 0.3021], ["As", 0.3754, 0.375, 0.3021], ["As", 0.1246, 0.625, 0.3021], ["As", 0.3754, 0.875, 0.3021], ["As", 0.6246, 0.125, 0.3021], ["As", 0.8754, 0.375, 0.3021], ["As", 0.6246, 0.625, 0.3021], ["As", 0.8754, 0.875, 0.3021], ["Al", 0.0, 0.0, 0.2589], ["Ga", 0.25, 0.25, 0.2589], ["Al", 0.0, 0.5, 0.2589], ["Ga", 0.25, 0.75, 0.2589], ["Al", 0.5, 0.0, 0.2589], ["Ga", 0.75, 0.25, 0.2589], ["Al", 0.5, 0.5, 0.2589], ["Ga", 0.75, 0.75, 0.2589], ["As", 0.1246, 0.375, 0.2158], ["As", 0.3754, 0.125, 0.2158], ["As", 0.1246, 0.875, 0.2158], ["As", 0.3754, 0.625, 0.2158], ["As", 0.6246, 0.375, 0.2158], ["As", 0.8754, 0.125, 0.2158], ["As", 0.6246, 0.875, 0.2158], ["As", 0.8754, 0.625, 0.2158], ["Al", 0.0, 0.25, 0.1726], ["Ga", 0.25, 0.0, 0.1726], ["Al", 0.0, 0.75, 0.1726], ["Ga", 0.25, 0.5, 0.1726], ["Al", 0.5, 0.25, 0.1726], ["Ga", 0.75, 0.0, 0.1726], ["Al", 0.5, 0.75, 0.1726], ["Ga", 0.75, 0.5, 0.1726], ["As", 0.1246, 0.125, 0.1295], ["As", 0.3754, 0.375, 0.1295], ["As", 0.1246, 0.625, 0.1295], ["As", 0.3754, 0.875, 0.1295], ["As", 0.6246, 0.125, 0.1295], ["As", 0.8754, 0.375, 0.1295], ["As", 0.6246, 0.625, 0.1295], ["As", 0.8754, 0.875, 0.1295], ["Al", 0.9964, 0.0017, 0.0857], ["Ga", 0.251, 0.252, 0.0857], ["Al", 0.0015, 0.4993, 0.0865], ["Ga", 0.2487, 0.7513, 0.0873], ["Al", 0.5047, 0.9968, 0.0821], ["Ga", 0.7539, 0.2455, 0.0862], ["Al", 0.5043, 0.4957, 0.0867], ["Ga", 0.7495, 0.7523, 0.083], ["As", 0.1288, 0.3816, 0.0415], ["As", 0.3736, 0.1309, 0.0415], ["As", 0.1115, 0.8665, 0.0446], ["As", 0.3861, 0.6303, 0.0454], ["As", 0.6214, 0.3626, 0.0438], ["As", 0.8811, 0.1294, 0.0395], ["As", 0.6391, 0.8798, 0.0346], ["As", 0.8764, 0.6169, 0.0422], ["Al", 0.9829, 0.2786, 0.9977], ["Ga", 0.2509, 0.9857, 0.0073], ["Al", 0.0148, 0.7214, 0.9975], ["Ga", 0.2373, 0.5381, 0.0042], ["Al", 0.5205, 0.2282, 0.9948], ["Ga", 0.7453, 0.0414, 0.988], ["Al", 0.4766, 0.7749, 0.999], ["Ga", 0.765, 0.4676, 0.0036], ["O", 0.2503, 0.2373, 0.5859], ["O", 0.7972, 0.7561, 0.8138], ["O", 0.7909, 0.0917, 0.6729], ["O", 0.05, 0.2591, 0.6382], ["Y", 0.437, 0.5139, 0.8276], ["O", 0.5024, 0.7787, 0.5549], ["Y", 0.5971, 0.9136, 0.5198], ["O", 0.5359, 0.3515, 0.8035], ["O", 0.2892, 0.4951, 0.9506], ["O", 0.1419, 0.6512, 0.98], ["Y", 0.2025, 0.2828, 0.8374], ["O", 0.0795, 0.5703, 0.6041], ["O", 0.2924, 0.4099, 0.7945], ["O", 0.3964, 0.366, 0.4505], ["Y", 0.4068, 0.2693, 0.7591], ["Y", 0.6095, 0.6716, 0.5993], ["Y", 0.6664, 0.3481, 0.8576], ["O", 0.5004, 0.3919, 0.7156], ["Y", 0.9431, 0.4268, 0.6005], ["O", 0.9655, 0.5718, 0.4833], ["O", 0.9341, 0.7784, 0.9565], ["O", 0.8148, 0.0627, 0.7999], ["Y", 0.7919, 0.6123, 0.6711], ["O", 0.2657, 0.4799, 0.6618], ["O", 0.7936, 0.5896, 0.7478], ["Y", 0.8987, 0.2734, 0.6832], ["O", 0.0384, 0.6956, 0.8211], ["Y", 0.4945, 0.5097, 0.9462], ["O", 0.3104, 0.2099, 0.8875], ["O", 0.1205, 0.962, 0.5517], ["O", 0.2792, 0.6319, 0.8404], ["O", 0.1609, 0.6411, 0.7351], ["Y", 0.9142, 0.2571, 0.8005], ["O", 0.9326, 0.1463, 0.5564], ["O", 0.8967, 0.3631, 0.4465], ["O", 0.2553, 0.1878, 0.7153], ["O", 0.373, 0.8792, 0.7112], ["Y", 0.5986, 0.2733, 0.6681], ["O", 0.1406, 0.906, 0.7849], ["O", 0.4613, 0.7107, 0.9499], ["O", 0.05, 0.0364, 0.4771], ["Y", 0.0119, 0.9344, 0.9299], ["Y", 0.8723, 0.567, 0.8159], ["O", 0.9495, 0.958, 0.6165], ["O", 0.4169, 0.2261, 0.6499], ["Y", 0.942, 0.8788, 0.8084], ["O", 0.9315, 0.4685, 0.6715], ["O", 0.5336, 0.1344, 0.7218], ["O", 0.6154, 0.1962, 0.6015], ["O", 0.7224, 0.2408, 0.4822], ["Y", 0.0951, 0.0965, 0.5984], ["Y", 0.7867, 0.1042, 0.6012], ["Y", 0.0872, 0.5821, 0.6772], ["O", 0.8711, 0.368, 0.9763], ["O", 0.2512, 0.0243, 0.6317], ["O", 0.4882, 0.968, 0.6349], ["O", 0.3539, 0.8925, 0.4541], ["Y", 0.2384, 0.0057, 0.5], ["Y", 0.8167, 0.6374, 0.9246], ["O", 0.948, 0.9441, 0.8682], ["O", 0.8267, 0.4145, 0.5438], ["O", 0.5768, 0.4665, 0.6352], ["O", 0.5378, 0.5661, 0.4646], ["Y", 0.4578, 0.5426, 0.6803], ["Y", 0.237, 0.2896, 0.6545], ["Y", 0.2759, 0.6005, 0.6069], ["Y", 0.3796, 0.0555, 0.6841], ["Y", 0.1872, 0.8239, 0.7157], ["O", 0.0354, 0.9493, 0.7123], ["O", 0.4394, 0.6958, 0.6333], ["O", 0.192, 0.9895, 0.9537], ["Y", 0.1199, 0.6128, 0.5235], ["O", 0.7456, 0.977, 0.5509], ["O", 0.9798, 0.552, 0.9252], ["O", 0.9581, 0.7434, 0.5444], ["O", 0.021, 0.4283, 0.8094], ["O", 0.4442, 0.3214, 0.9626], ["Y", 0.434, 0.1492, 0.5882], ["O", 0.7058, 0.7595, 0.4933], ["O", 0.8298, 0.0198, 0.9394], ["O", 0.0758, 0.1652, 0.8141], ["O", 0.5233, 0.4673, 0.884], ["O", 0.7976, 0.307, 0.6237], ["O", 0.6876, 0.5446, 0.9607], ["Y", 0.1566, 0.5917, 0.9118], ["Y", 0.6545, 0.385, 0.577], ["Y", 0.324, 0.8578, 0.9294], ["O", 0.8496, 0.2494, 0.8699], ["O", 0.2183, 0.7452, 0.5697], ["O", 0.6136, 0.1518, 0.8638], ["Y", 0.8097, 0.6134, 0.526], ["O", 0.163, 0.7894, 0.9017], ["Y", 0.7876, 0.0721, 0.8734], ["O", 0.795, 0.577, 0.6017], ["O", 0.2656, 0.1932, 0.4833], ["O", 0.7045, 0.8965, 0.7246], ["O", 0.3624, 0.9195, 0.8681], ["Y", 0.1198, 0.0914, 0.7547], ["O", 0.3902, 0.0005, 0.5466], ["O", 0.966, 0.199, 0.7392], ["O", 0.7738, 0.3934, 0.8041], ["O", 0.187, 0.7406, 0.6532], ["O", 0.7991, 0.5101, 0.8757], ["O", 0.1445, 0.396, 0.8908], ["O", 0.307, 0.5216, 0.5464], ["Y", 0.5569, 0.8377, 0.6792], ["Y", 0.2669, 0.3369, 0.531], ["Y", 0.2525, 0.299, 0.9405], ["O", 0.5356, 0.0449, 0.4731], ["Y", 0.6542, 0.4429, 0.7566], ["O", 0.0628, 0.2497, 0.9533], ["Y", 0.4289, 0.0982, 0.8563], ["O", 0.4762, 0.2882, 0.5397], ["O", 0.7308, 0.2928, 0.7192], ["O", 0.2523, 0.6778, 0.4809], ["Y", 0.954, 0.3676, 0.9109], ["Y", 0.1547, 0.5557, 0.7938], ["O", 0.948, 0.7244, 0.6679], ["O", 0.598, 0.6536, 0.7034], ["Y", 0.8757, 0.9083, 0.6767], ["O", 0.618, 0.1295, 0.9747], ["Y", 0.675, 0.7312, 0.7649], ["Y", 0.216, 0.8152, 0.8381], ["Y", 0.4447, 0.6288, 0.5134], ["Y", 0.5319, 0.2363, 0.4804], ["Y", 0.0458, 0.7809, 0.604], ["Y", 0.9241, 0.2889, 0.5092], ["O", 0.0796, 0.3929, 0.5327], ["O", 0.7116, 0.7845, 0.6438], ["O", 0.6075, 0.5551, 0.5473], ["O", 0.56, 0.5998, 0.7897], ["O", 0.3789, 0.891, 0.9923], ["Y", 0.349, 0.8764, 0.5965], ["O", 0.8767, 0.8932, 0.4579], ["Y", 0.7182, 0.0914, 0.7388], ["Y", 0.9322, 0.9452, 0.5258], ["O", 0.3315, 0.1538, 0.804]]}, "definitions": "The barrier for holes is the channel's valence edge less the insulator's, and that for electrons is the insulator's conduction edge less the channel's. By our own rule, the glass's valence edge passes over one filled level for every 20 anions, which in oxides usually puts it 0.2 to 0.7 eV under the highest, and with nitrogen can put it further. Its conduction edge passes over up to as many empty levels that are spread over fewer than ten atoms.", "run_times": ["r²SCAN and HSE06 on the channel's crystal in our DFT code (8 atoms): 41 s on 16 vCPUs (AMD EPYC).", "melt, quench and vibrations of the glass with PET-MAD, 6 runs (100 atoms): 794 to 1,457 s each on 4 vCPUs (AMD EPYC, Intel Xeon).", "r²SCAN relaxation of the glass in our DFT code, 6 runs (100 atoms): 71 to 793 s each on 16 vCPUs (AMD EPYC, Intel Xeon).", "levels of the glass in our DFT code, once with HSE06 and twice with dielectric-dependent PBE0, 6 runs (100 atoms): 268 to 374 s each on 16 vCPUs (AMD EPYC, Intel Xeon).", "melt and quench of the insulator on the channel with PET-MAD, 10 runs (225 atoms): 452 to 1,203 s each on 16 vCPUs (AMD EPYC, Intel Xeon).", "r²SCAN relaxation of the stack in our DFT code, 10 runs (225 atoms): 166 to 620 s each on 16 vCPUs (AMD EPYC, Intel Xeon)."]}